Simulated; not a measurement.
{"formula": "Sc3P2Te", "space_group": "P6_3/mmc", "property": "electron–phonon coupling and superconductivity", "method": {"name": "Harmonic phonons and their coupling to the electrons by linear response in r²SCAN, without spin–orbit coupling, and then the isotropic Eliashberg equations, with an assumed μ* of 0.13, the conventional value (arXiv:cond-mat/9604124), which we take at the phonons' root mean square energy", "program": "dft", "known_error": "In our tests on 39 superconductors it gave 0.3 to 5.5 times the measured transition temperature, and typically 1.3 times, on 20 its λ was typically 1.5 times the value inferred from experiment, and a few metals that hardly superconduct, or don't, got transitions of up to 12 K."}, "notes": ["The mesh of phonons stands for a supercell 12 Å wide. The electrons' smearing of 0.4 eV, with which the phonons were calculated, can hide a weak charge-density wave. For the sums over the Fermi surface, the phonons and their coupling were interpolated onto a much denser mesh.", "A transition temperature of zero means that none was found down to 0.1 K."], "caution": "Some of these results are doubtful; see the notes after them.", "values": {"electron_phonon_coupling_lambda": 0.13, "lambda_by_the_element_that_moves": {"Sc": 0.08, "P": 0.04, "Te": 0.02}, "three_lowest_branches_share_of_lambda_percent": 4, "most_strongly_coupled_share_of_the_zone_that_gives_half_of_lambda_percent": 41, "superconducting_temperature_K": 0.0, "superconducting_temperature_at_other_mu_star_K": {"0.10": 0, "0.16": 0}, "superconducting_temperature_anisotropic_K": 0.0, "sommerfeld_coefficient_with_phonon_enhancement_mJ_per_K2_per_mol_of_formula_units": 4.3, "states_of_both_spins_at_fermi_level_per_eV_per_atom": 0.27, "plasma_energy_eV": 3.0, "root_mean_square_fermi_speed_1e6_m_per_s": 0.52, "coupling_weighted_logarithmic_mean_phonon_energy_meV": 26, "coupling_weighted_root_mean_square_phonon_energy_meV": 29, "lambda_times_mean_square_phonon_energy_meV2": 110, "phonon_energy_below_which_half_of_lambda_lies_meV": 27, "highest_phonon_energy_meV": 44}, "structure": {"cell": {"a": 3.865, "c": 19.256}, "sites": [["Sc", "2a", 0, 0, 0], ["Sc", "4f", "1/3", "2/3", 0.1481], ["P", "4f", "1/3", "2/3", 0.5783], ["Te", "2b", 0, 0, 0.25]], "relaxed_in": "r²SCAN", "starting_structure": "a calculated one from the Alexandria database"}, "ground_state": {"method": "r²SCAN", "program": "dft", "energy_above_hull_meV_per_atom": 0, "magnetic_order": "none"}, "notes_on_the_results": {"notes": ["With an eighth of the points on the mesh for the Fermi surface, λ comes out 1% lower. The full mesh's density of states is within 3% of the converged one. The phonons' own mesh wasn't refined. The phonons were calculated directly at none of the wavevectors that would double the primitive cell, so an instability there could be missed."]}, "run_times": {"this_property": ["r²SCAN single point, 2 runs (12 atoms): 14 s (72 k-points) and 26 s (507 k-points) on 4 vCPUs (Intel Xeon).", "r²SCAN relaxation (12 atoms, 200 k-points, 2 steps): 9 s on 16 vCPUs (Intel Xeon).", "r²SCAN DFPT electron–phonon coupling with its ground state, Boltzmann resistivity and Eliashberg equations (12 atoms, 243 k-points, 9-point q-mesh, 4,608-point fine k- and q-mesh): 43 min on 60 vCPUs (Intel Xeon).", "Together these used 43 vCPU-hours."]}}